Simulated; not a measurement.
{"formula": "ScRu3B4", "space_group": "Cmcm", "property": "optical response and colour of a metal", "method": {"name": "r²SCAN", "program": "dft", "known_error": "In our tests on 21 metals, its reflectance near 633 nm missed the measured one by 4 percentage points in the median, but by 19 to 28 in copper, TiN and AuAl₂, and in an earlier test by 38 in VN."}, "notes": ["The spectrum is that of independent particles, without local fields or spin–orbit coupling. The free electrons' damping isn't calculated, but taken as 0.1 eV. The transitions between bands are smeared by 0.1 eV, and their lifetimes, which would smooth peaks and dips, are left out.", "A reflectance is a flat surface's at normal incidence, and the colour is that of its mirror reflection in daylight. They and ε are means over polarisations. The film is free-standing and has that mean ε, and the sunlight is AM1.5G. The sphere is far smaller than the wavelength, and a value for a range is a mean over photon energy.", "The lowest plasmon is taken as the first energy at which ε₁ rises through zero with an ε₂ under 2, or under 5 if that zero is sharp. The strongest peak of energy loss can lie far higher. Over 8 eV ε₁ often grazes zero, so the plasmon can be many eV wide, and another zero could have counted. Its energy hasn't been tested against measurement."], "structure": {"cell": {"a": 2.933, "b": 11.729, "c": 9.742}, "sites": [["Sc", "4a", 0, 0, 0], ["Ru", "4c", 0, 0.4891, 0.25], ["Ru", "8f", 0, 0.2986, 0.6083], ["B", "4c", 0, 0.1299, 0.25], ["B", "4c", 0, 0.8513, 0.25], ["B", "8f", 0, 0.3419, 0.1104]], "relaxed_in": "r²SCAN", "starting_structure": "a guess, made by putting other elements into another crystal's structure, and relaxing or resizing it with learned potentials"}, "values": {"unscreened_plasma_energy_of_free_electrons_eV": 2.29, "least_unscreened_plasma_energy_over_polarisations_eV": 1.15, "polarisation_of_plasmon_and_onset": "along a", "lowest_plasmon_eV": 23.51, "interband_onset_eV": null, "reflectance_percent": {"450 nm": 49, "550 nm": 51, "633 nm": 52, "650 nm": 52}, "permittivity_at_633_nm": {"ε1": 18, "ε2": 23}, "interband_ε2": {"0.5 eV": 5.3, "0.75 eV": 4.3, "1 eV": 12, "1.25 eV": 14, "1.5 eV": 17, "2 eV": 23, "3 eV": 18, "5 eV": 13}, "colour_CIELAB": {"L*": 77, "a*": -1, "b*": 2, "C*": 2}, "sunlight_absorbed_by_an_opaque_piece_percent": 51, "daylight_through_a_10_nm_film_percent": 19, "width_of_hyperbolic_range_eV": 0.19, "absorption_of_a_small_sphere_in_water_um2_per_um3": {"400 to 700 nm": 8.1, "700 to 1350 nm": 2.1}, "mean_interband_ε2_from_800_to_2500_nm": 11}, "ground_state": {"method": "r²SCAN", "program": "dft", "energy_above_hull_meV_per_atom": 53, "magnetic_order": "none"}, "notes_on_the_results": {"notes": ["The free electrons' plasma energy is 2.29 eV (3.0 along a, 1.1 along b and 2.4 along c). The plasmon is given for light polarised along a, where the crystal conducts best. That polarisation's ε₁ first rises through zero at 0.65 eV, but with an ε₂ of 8.0 that is too damped to count as a plasmon. The lowest zero that is sharp, or has little loss, is the plasmon at 23.51 eV.", "Up to 8 eV, the mean ε₂ of the transitions between bands has a local peak of 23 at 2.0 eV. For light polarised along a, the ε₂ of the transitions between bands is already over 1 at 0.3 eV, the lowest energy that is looked at, so no onset is given. A clear window, in which it stays under 1 just above the plasmon, is looked for only where the plasmon lies under 5 eV.", "At 633 nm, depending on the polarisation, it reflects 48% along a, 55% along b and 53% along c, a contrast of 7 points.", "The absorption of a small sphere of it in water has no strong, clear peak between 0.5 and 5 eV, but rises to 39 μm² per μm³ by 5 eV. The sphere's plasmon needs ε₁ near −3.5 and a small ε₂.", "From 0.3 eV, the lowest energy that is looked at, to 0.49 eV the crystal is hyperbolic: ε₁ is negative for one polarisation and positive for another, and in both larger in size than ε₂. The loss matters least at 0.30 eV, where ε is −63 + 38i along a, 17 + 7.5i along b and −25 + 24i along c. Its upper end is set by the negative ε₁, and just beyond it ε is −13 + 14i along a."]}, "run_times": {"this_property": ["r²SCAN single point with independent-particle optics (16 atoms, 432 k-points, 216-point k-mesh for the optics, 169 bands, k·p interpolation between the k-points): 52 s on 16 vCPUs (AMD EPYC)."]}}